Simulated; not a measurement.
{"formula": "ZrO2", "space_group": "P4_2/nmc", "property": "relaxed structure and ground state", "method": {"name": "r²SCAN+rVV10", "program": "dft", "in_general": "The crystal is relaxed with density functional theory in a plane-wave PAW code, using r²SCAN+rVV10, with spin. That is r²SCAN, a meta-GGA functional, with the nonlocal rVV10 term for dispersion forces. DFT starts from a learned potential's guess (PET-MAD or PET-OMat) where that lies near the starting structure, and from the starting structure too where the guess goes far. A few collinear magnetic orders are tried wherever a moment survives, and the relaxation keeps the starting symmetry unless such an order lowers it. All this is at 0 K, for perfectly ordered crystals, without zero-point energy, spin–orbit coupling or a Hubbard U."}, "values": {"volume_Å3_per_atom": 11.2, "density_g_per_cm3": 6.09, "formation_energy_eV_per_atom": -3.782, "cohesive_energy_eV_per_atom": 7.67, "band_gap_eV": 4.59, "least_direct_gap_eV": 4.71, "magnetic_order": "none"}, "structure": {"origin_choice": 2, "cell": {"a": 3.594, "c": 5.202}, "sites": [["Zr", "2a", 0.75, 0.25, 0.75], ["O", "4d", 0.25, 0.25, 0.0506]], "relaxed_in": "r²SCAN+rVV10", "starting_structure": "a calculated one from the Materials Project", "before_relaxation": {"space_group": "P4_2/nmc", "origin_choice": 2, "cell": {"a": 3.6, "c": 5.225}, "sites": [["Zr", "2a", 0.75, 0.25, 0.75], ["O", "4d", 0.25, 0.25, 0.0518]]}}, "notes_on_the_results": {"notes": ["Relaxed ZrO₂: space group P4_2/nmc, 6 atoms in the primitive cell, 11.20 Å³ per atom, 6.09 g/cm³", "Neighbours: Zr has 8 O (4 at 2.07 and 4 at 2.38 Å) [distorted ZrO₈ cube]. O has 4 Zr (2 at 2.07 and 2 at 2.38 Å, the nearest two 120° apart). The shortest Zr–Zr distance is 3.59 Å.", "Formation energy: −3.782 eV per atom, from ω-Zr (space group P6/mmm, lower in r²SCAN+rVV10 than its usual form) and O₂ molecules.", "Magnetism: no moments survive from a start with parallel spins.", "Band gap (r²SCAN+rVV10): 4.59 eV, indirect, from a point near k = (0.22, 0.22, 0) to Γ. The least direct gap is 4.71 eV, at Γ. Here k is in the reciprocal axes of the conventional cell."]}, "run_times": {"this_calculation": ["r²SCAN+rVV10 single point, 2 runs (6 atoms): 4 s (576 k-points) and 6 s (150 k-points, spin-polarised) on 4 vCPUs (AMD EPYC).", "r²SCAN+rVV10 relaxation (6 atoms, 150 k-points, 6 steps): 8 s on 4 vCPUs (AMD EPYC).", "r²SCAN+rVV10 single point with band energies, 2 runs (6 atoms, 150 k-points): 2 s (bands at 16 k-points) and 5 s (bands at 97 k-points) on 4 vCPUs (AMD EPYC).", "Together these used 1.7 vCPU-minutes."]}}